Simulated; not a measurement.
{"formula": "YCo6Si4", "space_group": "P-6m2", "property": "relaxed structure and formation energy", "method": {"name": "r²SCAN", "program": "dft", "known_error": "On magnetic metals in our tests, it missed measured formation enthalpies by 0.08 eV per atom and volumes by 2% on average. Its competing phases and elements may have used any of our builds. Put on one zero, their energies agreed within 0.13 meV per atom in nine of ten, but about one magnetic run in fifty ended in another state."}, "notes": ["A learned potential took the relaxation's first steps, and DFT finished it. No distortion of lower symmetry was looked for, except any that an order of spins or orbitals brings, so the crystal may be unstable against one.", "The hull is built from a list of measured and predicted phases of these elements, in the same method. Most of those were relaxed by a learned potential and then loosely by DFT, which in a few left the potential's cell as it was.", "In our tests the cohesive energies of 22 transition metals missed by 0.4 eV per atom on average, and a compound carries its elements' errors in proportion.", "The states at the Fermi level are averaged over about 0.1 eV.", "A label such as Co1 counts that element's sites, in the structure's order.", "The formation energy is relative to hcp Y (ferromagnetic in r²SCAN, unlike the real metal; the moments lower that metal by about 40 meV per Y atom), ferromagnetic fcc Co (lower in r²SCAN than its usual form) and diamond Si.", "Our list of phases has no other structure of this formula, so none was compared.", "r²SCAN puts the magnetic metals Cr, Fe and Co too low in energy beside many of their compounds, so one that has been made can seem unstable, most of all where that element is among its competing phases. In our tests, the formation energies of CoSb, Co₂P, Zr₂Co, HfCo₂, FeGe, FeSi and Cr₃Si lay about 0.1 to 0.2 eV per atom above measured ones, but those of Pt's alloys with Cr or Fe (CrPt₃, FePt, FePt₃ and Fe₃Pt) lay about as far below.", "r²SCAN can give a metal moments that are too large, or that the real one lacks, and can choose the wrong order."], "values": {"formation_energy_eV_per_atom": -0.51, "energy_above_hull_meV_per_atom": 10, "cohesive_energy_eV_per_atom": 5.16, "band_gap_eV": 0.0, "states_at_fermi_level_per_eV_per_atom": 0.47, "unenhanced_sommerfeld_coefficient_mJ_per_K2_per_mol_of_atoms": 1.1, "density_g_per_cm3": 6.93, "volume_Å3_per_atom": 12.09, "magnetic_order": "antiferromagnetic", "kind_of_order_is_decided_in_this_method": true, "net_moment_μB_per_formula_unit": 0.0, "dimensions_of_bonding": 3, "is_polar": false, "nearest_neighbours_Å": {"Co–Si": 2.27, "Y–Si": 2.89}, "neighbours": {"Y": "6 Si at 2.89 Å, 12 Co (6 at 2.94 and 6 at 3.29 Å) and 2 Y at 3.60 Å", "Co1": "5 Si (1 at 2.27 and 4 at 2.35 Å), 6 Co (2 at 2.61 and 4 at 2.68 Å) and 2 Y at 3.29 Å", "Co2": "4 Si (2 at 2.30 and 2 at 2.31 Å), 6 Co (2 at 2.50 and 4 at 2.68 Å) and 2 Y at 2.94 Å", "Si1": "9 Co (3 at 2.27 and 6 at 2.31 Å)", "Si2": "6 Co (2 at 2.30 and 4 at 2.35 Å), 2 Si at 2.61 Å and 2 Y at 2.89 Å"}, "lowest_mixture_of_other_formulas": [{"formula": "YCo2Si2", "space_group": "I4/mmm", "share_of_atoms": 0.455, "formation_energy_eV_per_atom": -0.76, "structure_is_from": "the Materials Project"}, {"formula": "Co3Si", "space_group": "Fm-3m", "share_of_atoms": 0.364, "formation_energy_eV_per_atom": -0.24, "structure_is_by_analogy": true}, {"formula": "CoSi", "space_group": "P2_13", "share_of_atoms": 0.182, "formation_energy_eV_per_atom": -0.479, "structure_is_from": "the Materials Project"}], "energy_above_that_mixture_meV_per_atom": 10}, "structure": {"cell": {"a": 6.534, "c": 3.596}, "sites": [["Y", "1a", 0, 0, 0], ["Co", "3j", 0.5336, 0.4664, 0], ["Co", "3k", 0.2058, 0.7942, 0.5], ["Si", "1c", "1/3", "2/3", 0], ["Si", "3k", 0.8, 0.2, 0.5]], "relaxed_in": "r²SCAN", "before_relaxation": {"source": "a calculated one from the Alexandria database", "space_group": "P-6m2", "cell": {"a": 6.598, "c": 3.611}, "sites": [["Y", "1a", 0, 0, 0], ["Co", "3j", 0.5342, 0.4658, 0], ["Co", "3k", 0.2051, 0.7949, 0.5], ["Si", "1c", "1/3", "2/3", 0], ["Si", "3k", 0.8007, 0.1993, 0.5]]}}, "notes_on_the_results": {"notes": ["The relaxed crystal is itself among the listed phases, one from Alexandria."]}, "run_times": {"relaxation_and_ground_state": ["The learned potential PET-OMat, first guess at the structure, which DFT may not use (11 atoms): 8 s on 4 vCPUs (AMD EPYC).", "r²SCAN single point, 4 runs (11 atoms): from 14 s (396 k-points, light settings) to 28 s (396 k-points, spin-polarised, light settings) on 4 vCPUs (AMD EPYC), summing to 88 s.", "r²SCAN single point, 9 runs (spin-polarised): from 15 s (11 atoms, 396 k-points, light settings) to 79 s (22 atoms, 448 k-points) on 16 vCPUs (AMD EPYC), summing to 5.6 min.", "r²SCAN relaxation, 3 runs (spin-polarised): from 19 s (11 atoms, 396 k-points, 6 steps) to 1.9 min (22 atoms, 448 k-points, 5 steps) on 16 vCPUs (AMD EPYC), summing to 3.0 min.", "r²SCAN single point with band energies (22 atoms, 448 k-points, bands at 167 k-points, spin-polarised): 1.8 min on 16 vCPUs (AMD EPYC).", "Together these used 2.9 vCPU-hours."]}}